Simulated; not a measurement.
{"formula": "Ag2SeF6", "space_group": "P4_2/mnm", "property": "electric field gradients and quadrupole couplings", "method": {"name": "r²SCAN", "program": "dft", "known_error": "In our tests on 74 crystals, 83 quadrupole couplings of various elements lay typically 10% from the measured ones, and within 25% four times in five, though small ones can be far off."}, "notes": ["The gradients are for atoms at rest. Vzz is the tensor's principal value of largest size. A site's number counts its element's sites in the structure's order.", "The remaining notes are on the crystal's structure and ground state.", "r²SCAN puts Cu's and Ag's filled d levels too high, so such a compound's gap is typically 1 to 2 eV too narrow, and can close."], "values": {"sites": {"Ag": {"Vzz_1e21_V_per_m2": -1.88, "asymmetry": 0.7, "Vzz_axis": "at right angles to c (towards a neighbouring F)"}, "Se": {"Vzz_1e21_V_per_m2": -0.53, "asymmetry": 0.34}, "F1": {"Vzz_1e21_V_per_m2": 14.7, "asymmetry": 0.26}, "F2": {"Vzz_1e21_V_per_m2": 13.6, "asymmetry": 0.4}}}, "structure": {"cell": {"a": 5.258, "c": 10.411}, "sites": [["Ag", "4e", 0, 0, 0.3397], ["Se", "2a", 0, 0, 0], ["F", "4f", 0.2612, 0.2612, 0], ["F", "8j", 0.3211, 0.3211, 0.3626]], "relaxed_in": "r²SCAN", "starting_structure": "a calculated one from the Open Quantum Materials Database"}, "ground_state": {"method": "r²SCAN", "program": "dft", "energy_above_hull_meV_per_atom": 63, "magnetic_order": "none"}, "notes_on_the_results": {"notes": ["By Löwdin's projections, Ag's d orbitals hold 9.95 electrons, and dxy + dx²−y² − (dxz + dyz)/2 − dz² is 0.00, with z along the axis of Vzz. These counts move charge from anions to cations, so they compare only between sites with like neighbours, and to about 0.03 electron. A positive imbalance makes Vzz more positive, but uneven p orbitals, which aren't counted, often outweigh it."]}, "run_times": {"this_property": ["r²SCAN single point with electric field gradients (18 atoms, 128 k-points): 16 s on 4 vCPUs (AMD EPYC).", "r²SCAN single point (18 atoms, 128 k-points): 29 s on 4 vCPUs (Intel Xeon).", "Together these used 3.0 vCPU-minutes."]}}